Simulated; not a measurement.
{"formula": "NdPtAl", "space_group": "Pnma", "property": "orbital make-up of the electronic states", "method": {"name": "r²SCAN, with Löwdin's projections of the states", "program": "our DFT code", "known_error": "In our tests on 61 crystals, our DFT code and VASP agreed within 0.05 eV on a centre and 1 point on a share nine times in ten, but another choice of orbitals often changes a share by 10 to 60% of itself, and typically moves a centre by 0.1 eV, or by 0.3 for an early metal's d and 0.7 for a metal's p."}, "notes": ["Our DFT code projects the states on free atoms' orbitals, made orthogonal by Löwdin's method, and our own script averages over energy, so counts and shares are approximate.", "A shell's centre is the mean energy of the middle 80% of its filled states, over all its element's atoms, and its marks are the means around their 10% and 90% points. Its count includes its share of the bonds, so a formally empty shell has one too.", "Energies are from the Fermi level, and states are counted down to −12 eV, or −17 for Nd 5d and Al 3p. A shell may have gaps between its marks, so its centre is a mean and needn't be a level. Weight in a distant band can pull a mark far out, and the centre too.", "Densities of states are of both spins, and are converged to about 5%, except beside narrow peaks and in dips. Those at the Fermi level are averaged over about 0.1 eV, so beside a steep edge they take in its tail.", "The rest of the states lies in shells that aren't named, such as most elements' outer s, or in no orbital, as between the atoms. Most metals' empty p shells aren't projected on, so their neighbours' counts and shares take in part of that weight.", "The d shell of Nd is wide enough to take in part of the neighbours' states, so its weight in the filled states and at the Fermi level can be too high.", "These states are calculated without spin–orbit coupling, which would split Pt 5d.", "The remaining notes are on the crystal's structure and ground state.", "Nd is calculated as trivalent, with its 4f electrons held in the core, so their moment and levels are left out. Its PAW file is pslibrary's, regenerated with an added f projector that was set by agreement with VASP.", "The ground state's values with spin–orbit coupling are our DFT code's without it, plus the changes that VASP finds in r²SCAN, since our DFT code can't add it with our PAW files that hold 4f electrons in the core."], "caution": "The crystal's structure or ground state is in some doubt; see the notes after the results.", "structure": {"cell": {"a": 7.159, "b": 4.493, "c": 7.804}, "sites": [["Nd", "4c", 0.0305, 0.25, 0.1809], ["Pt", "4c", 0.2831, 0.25, 0.8869], ["Al", "4c", 0.1427, 0.25, 0.5664]], "relaxed_in": "r²SCAN", "starting_structure": "a calculated one from the Materials Project"}, "values": {"filled_shells": {"Nd 5d": {"electrons_per_atom": 2.2, "centre_eV": -2.71, "lower_mark_eV": -5.8, "upper_mark_eV": -0.4}, "Pt 5d": {"electrons_per_atom": 9.0, "centre_eV": -3.83, "lower_mark_eV": -4.9, "upper_mark_eV": -2.7}, "Al 3p": {"electrons_per_atom": 2.1, "centre_eV": -2.93, "lower_mark_eV": -5.9, "upper_mark_eV": -0.5}}, "states_at_the_fermi_level_per_eV_per_atom": 0.59, "mean_states_per_eV_per_atom_in_ranges_from_the_fermi_level": {"−1.5 to 0 eV": 0.49, "−0.3 to 0 eV": 0.38, "0 to 0.3 eV": 0.61, "0 to 1.5 eV": 0.61}, "shares_at_the_fermi_level_percent": {"Nd 5d": 47, "Al 3p": 28, "Pt 5d": 10, "the rest": 15}, "states_at_the_fermi_level_per_eV_per_atom_of_its_element": {"Nd 5d": 0.83, "Pt 5d": 0.17, "Al 3p": 0.5}}, "ground_state": {"method": "r²SCAN", "program": "our DFT code", "energy_above_hull_meV_per_atom": 0, "magnetic_order_without_4f_moments": "none"}, "notes_on_the_results": {"notes": ["Within 1.5 eV of the Fermi level the density of states, per eV and atom and averaged over about 0.1 eV, is highest (1.00) at +1.45 eV. Within 1.5 eV of the Fermi level it is lowest (0.24) at the lower end of that range.", "The remaining notes are on the crystal's structure and ground state.", "Learned potentials relaxed some other structures of this formula and put them higher, and DFT didn't calculate them, so one may still be lower."]}, "run_times": {"this_property": ["Our DFT code, r²SCAN single point with density of states (12 atoms, 200 k-points, 1,215-point k-mesh for the density of states): 25 s on 16 vCPUs (AMD EPYC)."]}}